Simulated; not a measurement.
{"formula": "Na2CN2", "space_group": "C2/m", "property": "shifts of the vibrations at Γ with pressure", "method": {"name": "harmonic modes at Γ, from force constants by perturbation theory in r²SCAN, in cells with 2% less and more volume, with the shape and atoms relaxed", "program": "Our DFT code, with our own scripts for the modes and their slopes", "known_error": "In our tests on 14 insulators without moments, half of 62 measured slopes, all under 10 cm⁻¹ per GPa, were met within 0.4, and nine in ten within 1.1."}, "notes": ["A Grüneisen parameter is −d ln ν/d ln V, and a slope is that times the frequency over the bulk modulus, both at zero pressure and 0 K.", "In our tests, two codes' Grüneisen parameters differed by up to 0.15 for lines above 170 cm⁻¹, and mostly by up to 0.4 for those from 90 to 150, and none under 90 was compared. For a line near 90 cm⁻¹ that pressure softens fast, they were −5.9 and −4.4.", "Polar modes are taken at their transverse frequencies.", "The cell's angles change too, so the axes' changes needn't add up to the volume's.", "The remaining notes are on the crystal's structure and ground state.", "The gap in r²SCAN is typically 20 to 30% too narrow, by our tests."], "caution": "The crystal's structure or ground state is in some doubt; see the notes after the results.", "values": {"highest_mode_slope_cm-1_per_GPa": 7.7, "highest_mode_gruneisen_parameter": 0.17, "least_gruneisen_parameter_of_modes_from_50_cm-1": 0.01, "modes": [{"frequency_cm-1": 135, "symmetry": "Bg", "allowed_in": "Raman", "gruneisen_parameter": 0.8, "slope_cm-1_per_GPa": 2.5, "kinetic_energy_and_motion": "Na 63%, N 37%"}, {"frequency_cm-1": 142, "symmetry": "Ag", "allowed_in": "Raman", "gruneisen_parameter": 1.6, "slope_cm-1_per_GPa": 5.0, "kinetic_energy_and_motion": "Na 59%, N 41%"}, {"frequency_cm-1": 220, "symmetry": "Ag", "allowed_in": "Raman", "gruneisen_parameter": 2.19, "slope_cm-1_per_GPa": 10.7, "kinetic_energy_and_motion": "Na 64%, N 36%"}, {"frequency_cm-1": 221, "symmetry": "Bu", "allowed_in": "infrared", "gruneisen_parameter": 1.82, "slope_cm-1_per_GPa": 8.9, "kinetic_energy_and_motion": "Na 47%, N 38%, C 16%"}, {"frequency_cm-1": 229, "symmetry": "Au", "allowed_in": "infrared", "gruneisen_parameter": 2.58, "slope_cm-1_per_GPa": 13.1, "kinetic_energy_and_motion": "Na 47%, N 37%, C 17%"}, {"frequency_cm-1": 230, "symmetry": "Bu", "allowed_in": "infrared", "gruneisen_parameter": 2.07, "slope_cm-1_per_GPa": 10.6, "kinetic_energy_and_motion": "Na 46%, N 41%"}, {"frequency_cm-1": 243, "symmetry": "Ag", "allowed_in": "Raman", "gruneisen_parameter": 1.11, "slope_cm-1_per_GPa": 6.0, "kinetic_energy_and_motion": "Na 77%, N 23%"}, {"frequency_cm-1": 246, "symmetry": "Bg", "allowed_in": "Raman", "gruneisen_parameter": 2.92, "slope_cm-1_per_GPa": 15.9, "kinetic_energy_and_motion": "N 63%, Na 37%; turns CN₂ groups"}, {"frequency_cm-1": 663, "symmetry": "Au", "allowed_in": "infrared", "gruneisen_parameter": 0.01, "slope_cm-1_per_GPa": 0.1, "kinetic_energy_and_motion": "C 69%, N 31%; bends CN₂ groups"}, {"frequency_cm-1": 677, "symmetry": "Bu", "allowed_in": "infrared", "gruneisen_parameter": 0.21, "slope_cm-1_per_GPa": 3.2, "kinetic_energy_and_motion": "C 73%, N 27%; bends CN₂ groups"}, {"frequency_cm-1": 1288, "symmetry": "Ag", "allowed_in": "Raman", "gruneisen_parameter": 0.18, "slope_cm-1_per_GPa": 5.2, "kinetic_energy_and_motion": "N 100%; stretches C–N symmetrically"}, {"frequency_cm-1": 2052, "symmetry": "Bu", "allowed_in": "infrared", "gruneisen_parameter": 0.17, "slope_cm-1_per_GPa": 7.7, "kinetic_energy_and_motion": "C 71%, N 29%; stretches C–N antisymmetrically"}], "bulk_modulus_GPa": 45, "percent_change_of_axes_for_1_percent_of_volume": {"a": 0.25, "b": 0.35, "c": 0.53}}, "structure": {"cell": {"a": 5.016, "b": 4.953, "c": 5.439, "beta": 108.99}, "sites": [["Na", "4i", 0.3224, 0, 0.693], ["C", "2a", 0, 0, 0], ["N", "4i", 0.1625, 0, 0.2259]], "relaxed_in": "r²SCAN", "starting_structure": "a calculated one from the Materials Project"}, "ground_state": {"method": "r²SCAN", "program": "our DFT code", "energy_above_hull_meV_per_atom": 0, "magnetic_order": "none"}, "notes_on_the_results": {"notes": ["A separate calculation of its harmonic spectrum, by frozen waves, found no imaginary mode at its own wavevectors.", "The remaining notes are on the crystal's structure and ground state.", "Only estimates put some other structures of this formula higher, so one may still be lower. They rest partly on a stored DFT result in ABINIT's r²SCAN, shifted by a fit to the scale of our DFT code's r²SCAN, and partly on a structure that a learned potential relaxed, and DFT didn't."]}, "run_times": {"this_property": ["Our DFT code, r²SCAN relaxation in a fixed cell, 9 runs (5 atoms, 576 k-points): from 5 s (1 step) to 8 s (4 steps) on 16 vCPUs (AMD EPYC), summing to 59 s.", "Our DFT code, r²SCAN DFPT Γ-point phonons with their ground state, 3 runs (5 atoms, 144 k-points): 4 to 8 s each on 16 vCPUs, summing to 20 s.", "Together these used 21 vCPU-minutes."]}}